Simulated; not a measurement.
{"formula": "CsHgTe2", "space_group": "Cccm", "property": "optical response and colour of a metal", "method": {"name": "r²SCAN+rVV10", "program": "dft", "known_error": "In our tests on 21 metals, its reflectance near 633 nm missed the measured one by 4 percentage points in the median, but by 19 to 28 in copper, TiN and AuAl₂, and in an earlier test by 38 in VN."}, "notes": ["The spectrum is that of independent particles, without local fields or spin–orbit coupling. The free electrons' damping isn't calculated, but taken as 0.1 eV. The transitions between bands are smeared by 0.1 eV, and their lifetimes, which would smooth peaks and dips, are left out.", "A reflectance is a flat surface's at normal incidence, and the colour is that of its mirror reflection in daylight. They and ε are means over polarisations. The film is free-standing and has that mean ε, and the sunlight is AM1.5G. The sphere is far smaller than the wavelength, and a value for a range is a mean over photon energy. The dip is the lowest clear local minimum from 390 to 750 nm, and its place is only rough.", "The lowest plasmon is taken as the first energy at which ε₁ rises through zero with an ε₂ under 2, or under 5 if that zero is sharp. The strongest peak of energy loss can lie far higher."], "caution": "The crystal's structure or ground state is in some doubt; see the notes after the results.", "values": {"unscreened_plasma_energy_of_free_electrons_eV": 1.98, "least_unscreened_plasma_energy_over_polarisations_eV": 1.31, "polarisation_of_plasmon_and_onset": "along b", "lowest_plasmon_eV": 7.83, "interband_onset_eV": null, "reflectance_percent": {"450 nm": 25, "550 nm": 30, "633 nm": 26, "650 nm": 26}, "permittivity_at_633_nm": {"ε1": 7.0, "ε2": 3.5}, "dip_in_reflectance": {"wavelength_nm": 440, "reflectance_percent": 25}, "interband_ε2": {"0.5 eV": 8.0, "0.75 eV": 6.2, "1 eV": 5.2, "1.25 eV": 2.2, "1.5 eV": 2.6, "2 eV": 3.6, "3 eV": 6.0, "5 eV": 5.1}, "colour_CIELAB": {"L*": 61, "a*": -6, "b*": 4, "C*": 7}, "sunlight_absorbed_by_an_opaque_piece_percent": 73, "daylight_through_a_10_nm_film_percent": 55, "width_of_hyperbolic_range_eV": 0.0, "absorption_of_a_small_sphere_in_water_um2_per_um3": {"400 to 700 nm": 11, "700 to 1350 nm": 5.8}, "mean_interband_ε2_from_800_to_2500_nm": 4.5}, "structure": {"cell": {"a": 7.481, "b": 11.797, "c": 7.507}, "sites": [["Cs", "4e", 0.25, 0.25, 0], ["Hg", "4a", 0, 0, 0.25], ["Te", "8l", 0.221, 0.8822, 0]], "relaxed_in": "r²SCAN+rVV10", "starting_structure": "a calculated one from the Alexandria database"}, "ground_state": {"method": "r²SCAN+rVV10", "program": "dft", "energy_above_hull_meV_per_atom": 110, "magnetic_order": "none"}, "notes_on_the_results": {"notes": ["The free electrons' plasma energy is 1.98 eV (1.9 along a, 2.6 along b and 1.3 along c). The plasmon is given for light polarised along b, where the crystal conducts best. That polarisation's ε₁ first rises through zero at 1.23 eV, but with an ε₂ of 4.9 that is too damped to count as a plasmon. With such a loss a zero counts only if its width is under a fifth of its energy, and this one's width is 0.34 eV. The lowest zero that is sharp, or has little loss, is the plasmon at 7.83 eV. By axis, the lowest plasmons are: none under 8 eV (a zero at 0.74 eV is too damped) along a, 7.83 eV (a zero at 1.23 eV is too damped) along b and none under 8 eV (a zero at 0.43 eV is too damped) along c.", "Up to 8 eV, the mean ε₂ of the transitions between bands has local peaks of 7.0 at 2.4 eV, 6.8 at 3.2 eV, 7.1 at 4.1 eV and 6.0 at 5.5 eV. For light polarised along b, the ε₂ of the transitions between bands is already over 1 at 0.3 eV, the lowest energy that is looked at, so no onset is given. A clear window, in which it stays under 1 just above the plasmon, is looked for only where the plasmon lies under 5 eV.", "At 633 nm, depending on the polarisation, it reflects 23% along a, 29% along b and 26% along c, a contrast of 6 points.", "Between 0.5 and 5 eV, a small sphere of it in water absorbs with its most prominent peak at 1.16 eV, where its cross-section for each volume is 8.8 μm² per μm³ and ε is −2.1 + 6.3i for the polarisation that absorbs most. By 5 eV that cross-section has risen further, to 53. The sphere's plasmon needs ε₁ near −3.5 and a small ε₂.", "From 5.55 eV to 6.94 eV, ε₁ is negative for one polarisation and positive for another, and that is the widest of several such stretches. But to count as hyperbolic it has to be larger in size than ε₂ in both, and no such range is 0.05 eV wide. Within that stretch it comes nearest at 6.56 eV, where ε is 0.96 + 4.7i along a, −0.90 + 2.9i along b and −1.1 + 3.9i along c.", "The remaining notes are on the crystal's structure and ground state.", "The crystal's relaxation moved far from the starting structure."]}, "run_times": {"this_property": ["r²SCAN+rVV10 single point with independent-particle optics (8 atoms, 192 k-points, 96-point k-mesh for the optics, 149 bands, k·p interpolation between the k-points): 2.6 min on 4 vCPUs (Intel Xeon)."]}}